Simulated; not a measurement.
{"formula": "Ba4SrAl6", "space_group": "P-6m2", "property": "electric field gradients and quadrupole couplings", "method": {"name": "r²SCAN", "program": "dft", "known_error": "In our tests on 74 crystals, 83 quadrupole couplings of various elements lay typically 10% from the measured ones, and within 25% four times in five, though small ones can be far off."}, "notes": ["The gradients are for atoms at rest. Vzz is the tensor's principal value of largest size. A coupling is the size of eQVzz/h, for the isotope's tabulated quadrupole moment Q (Stone, IAEA, INDC(NDS)-0833, 2021). A site's number counts its element's sites in the structure's order."], "caution": "Some of these results are doubtful; see the notes after them.", "structure": {"cell": {"a": 6.06, "c": 11.029}, "sites": [["Ba", "2g", 0, 0, 0.3258], ["Ba", "2h", "1/3", "2/3", 0.1985], ["Sr", "1e", "2/3", "1/3", 0], ["Al", "1a", 0, 0, 0], ["Al", "2i", "2/3", "1/3", 0.3232], ["Al", "3k", 0.4876, 0.5124, 0.5]], "relaxed_in": "r²SCAN", "starting_structure": "a calculated one from the Open Quantum Materials Database"}, "values": {"sites": {"Ba1": {"Vzz_1e21_V_per_m2": 1.06, "asymmetry": 0.0, "isotope": "137Ba", "quadrupole_coupling_size_MHz": 6.07, "highest_NQR_line_MHz": 3.04}, "Ba2": {"Vzz_1e21_V_per_m2": -5.05, "asymmetry": 0.0, "isotope": "137Ba", "quadrupole_coupling_size_MHz": 28.8, "highest_NQR_line_MHz": 14.4}, "Sr": {"Vzz_1e21_V_per_m2": -1.74, "asymmetry": 0.0, "isotope": "87Sr", "quadrupole_coupling_size_MHz": 12.9, "highest_NQR_line_MHz": 2.14}, "Al1": {"Vzz_1e21_V_per_m2": 0.54, "asymmetry": 0.0, "Vzz_axis": "along c (towards a neighbouring Ba)", "isotope": "27Al", "quadrupole_coupling_size_MHz": 1.93, "highest_NQR_line_MHz": 0.578}, "Al2": {"Vzz_1e21_V_per_m2": -0.05, "asymmetry": 0.0, "Vzz_axis": "along c", "isotope": "27Al", "quadrupole_coupling_size_MHz": 0.168, "highest_NQR_line_MHz": 0.05}, "Al3": {"Vzz_1e21_V_per_m2": -1.11, "asymmetry": 0.29, "Vzz_axis": "along c", "isotope": "27Al", "quadrupole_coupling_size_MHz": 3.95, "highest_NQR_line_MHz": 1.16}}}, "ground_state": {"method": "r²SCAN", "program": "dft", "energy_above_hull_meV_per_atom": 19, "magnetic_order": "none"}, "notes_on_the_results": {"notes": ["At Al1, a coarser mesh of k-points changes the gradient by 12%.", "At Al2, a coarser mesh of k-points changes the gradient by 65%.", "By Löwdin's projections, Al1's p orbital along the axis of Vzz holds 0.71 electrons, and the two across it 0.85 each on average; Al2's p orbital along the axis of Vzz holds 0.78 electrons, and the two across it 0.72 each on average; Al3's p orbital along the axis of Vzz holds 0.77 electrons, and the two across it 0.70 each on average. These counts move charge from anions to cations, so they compare only between sites with like neighbours, and to about 0.03 electron. In our tests an imbalance of under 0.2 electron followed the gradient poorly.", "At Ba1, Ba2 and Sr, a coarser mesh of k-points may change the gradient by up to a quarter, or by 0.04 × 10²¹ V/m² where it is small."]}, "run_times": {"this_property": ["r²SCAN single point with electric field gradients (11 atoms, 726 k-points): 15 s on 16 vCPUs (AMD EPYC).", "r²SCAN single point with electric field gradients (11 atoms, 320 k-points): 20 s on 4 vCPUs (AMD EPYC).", "r²SCAN single point (11 atoms, 320 k-points): 35 s on 4 vCPUs (AMD EPYC).", "Together these used 7.7 vCPU-minutes."]}}